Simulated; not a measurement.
{"formula": "Sc3InO2", "space_group": "Pmmn", "property": "Bader charges", "method": {"name": "r²SCAN, with Bader's analysis of the density", "program": "our DFT code", "known_error": "In our tests on over 100 crystals, our DFT code's and VASP's mean charges of an element differed by 0.01 e in the median, and by about 0.3 e at most, in perchlorates, where our DFT code's match a calculation with all the electrons."}, "notes": ["Sites are numbered by element in the order of the structure's list, and are given only where an element's atoms differ by 0.05 e or more.", "A Bader charge is not an oxidation state: in a salt it's usually smaller, and in an alloy it also counts how the atoms share the space.", "Our own script averages the atoms' charges, and gives any maximum of the density on a bond between two like atoms of a non-metal or metalloid to those atoms.", "Electrons between the atoms, as in an electride, count as an atom's unless the density has a maximum there."], "structure": {"origin_choice": 2, "cell": {"a": 3.508, "b": 10.63, "c": 5.785}, "sites": [["Sc", "2a", 0.25, 0.25, 0.1911], ["Sc", "4e", 0.25, 0.0222, 0.7734], ["In", "2b", 0.25, 0.75, 0.3769], ["O", "4e", 0.25, 0.0641, 0.1231]], "relaxed_in": "r²SCAN", "starting_structure": "a calculated one from the Alexandria database"}, "values": {"mean_charges_e": {"Sc": 1.63, "In": -2.0, "O": -1.45}, "charges_of_unlike_sites_e": {"Sc1": 1.44, "Sc2": 1.73}, "mean_basin_volumes_Å3": {"Sc": 12.7, "In": 43.0, "O": 13.4}}, "ground_state": {"method": "r²SCAN", "program": "our DFT code", "energy_above_hull_meV_per_atom": 74, "magnetic_order": "none"}, "run_times": {"this_property": ["Our DFT code, r²SCAN single point with Bader charges (12 atoms, 440 k-points): 14 s on 16 vCPUs (AMD EPYC)."]}}